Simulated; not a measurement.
{"formula": "LaIr3Al5", "space_group": "Pnma", "property": "Mössbauer parameters", "of": {"nucleus": "193Ir"}, "method": {"name": "r²SCAN", "program": "dft", "known_error": "These runs use's own PAW data, which differ from the ground state's."}, "notes": ["Spin–orbit coupling is left out, which can move the gradients at and beside Ir. In our tests it moved some heavy elements' by next to nothing, and Bi's in Bi₂Se₃ by over half."], "caution": "Some of these results are doubtful; see the notes after them.", "values": {"sites": {"Ir1": {"isomer_shift_mm_per_s": 0.76, "quadrupole_splitting_mm_per_s": -0.65, "Vzz_1e21_V_per_m2": -4.04, "asymmetry": 0.5, "Vzz_axis": "at 55° to its shortest bond (to Al)"}, "Ir2": {"isomer_shift_mm_per_s": 0.15, "quadrupole_splitting_mm_per_s": -2.78, "Vzz_1e21_V_per_m2": -17.8, "asymmetry": 0.28, "Vzz_axis": "at 41° to its shortest bond (to Al)"}, "Ir3": {"isomer_shift_mm_per_s": 1.24, "quadrupole_splitting_mm_per_s": 2.27, "Vzz_1e21_V_per_m2": 13.5, "asymmetry": 0.76, "Vzz_axis": "along b"}}, "mean_isomer_shift_mm_per_s": 0.72}, "structure": {"cell": {"a": 19.824, "b": 4.091, "c": 7.484}, "sites": [["La", "4c", 0.1419, 0.25, 0.0939], ["Ir", "4c", 0.2214, 0.25, 0.5365], ["Ir", "4c", 0.4029, 0.25, 0.9432], ["Ir", "4c", 0.4324, 0.25, 0.3359], ["Al", "4c", 0.0202, 0.25, 0.3912], ["Al", "4c", 0.1061, 0.25, 0.659], ["Al", "4c", 0.2803, 0.25, 0.8412], ["Al", "4c", 0.3055, 0.25, 0.2419], ["Al", "4c", 0.4853, 0.25, 0.6401]], "relaxed_in": "r²SCAN", "starting_structure": "a guess, made by putting other elements into another crystal's structure, and relaxing or resizing it with learned potentials"}, "ground_state": {"method": "r²SCAN", "program": "dft", "energy_above_hull_meV_per_atom": 6, "magnetic_order": "none"}, "notes_on_the_results": {"notes": ["The parameters are for atoms at rest. Velocities are for the γ ray of 73 keV. The splitting has the sign of eQVzz, for the ground level's tabulated quadrupole moment Q of +751 mb (Stone, IAEA, INDC(NDS)-0833, 2021). A site's number counts its element's sites in the structure's order.", "At Ir1, a coarser mesh of k-points changes the quadrupole splitting by 0.10 mm/s.", "By Löwdin's projections in the DFT code, Ir1's d orbitals hold 8.23 electrons, and dxy + dx²−y² − (dxz + dyz)/2 − dz² is +0.03, with z along the axis of Vzz; Ir2's d orbitals hold 8.16 electrons, and dxy + dx²−y² − (dxz + dyz)/2 − dz² is −0.01, with z along the axis of Vzz; Ir3's d orbitals hold 8.22 electrons, and dxy + dx²−y² − (dxz + dyz)/2 − dz² is −0.01, with z along the axis of Vzz. These counts move charge from anions to cations, so they compare only between sites with like neighbours, and to about 0.03 electron. A positive imbalance makes Vzz more positive, but uneven p orbitals, which aren't counted, often outweigh it.", "The isomer shift is against Ir metal, from the density at the nucleus by a straight line that is fitted to the measured shifts of 7 sites. So few sites make the known error itself unsure, and five of them are complex ions, which we calculated in salts of our own choice."]}, "run_times": {"this_property": ["r²SCAN single point with electric field gradients (36 atoms, 180 k-points): 4.0 min on 4 vCPUs (Intel Xeon).", "r²SCAN single point with electric field gradients on a coarser k-mesh as a check (36 atoms, 100 k-points): 39 s on 4 vCPUs (AMD EPYC).", "r²SCAN single point (36 atoms, 160 k-points): 52 s on 16 vCPUs (AMD EPYC).", "Together these used 33 vCPU-minutes."]}}